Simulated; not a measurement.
{"formula": "Hf2ZrSi2", "space_group": "P4/mbm", "property": "electric field gradients and quadrupole couplings", "method": {"name": "r²SCAN", "program": "dft", "known_error": "In our tests on 74 crystals, 83 quadrupole couplings of various elements lay typically 10% from the measured ones, and within 25% four times in five, though small ones can be far off."}, "notes": ["The gradients are for atoms at rest. Vzz is the tensor's principal value of largest size. A coupling is the size of eQVzz/h, for the isotope's tabulated quadrupole moment Q (Stone, IAEA, INDC(NDS)-0833, 2021).", "Spin–orbit coupling is left out, which can move the gradients at and beside Hf. In our tests it moved some heavy elements' by next to nothing, and Bi's in Bi₂Se₃ by over half."], "caution": "Some of these results are doubtful; see the notes after them.", "values": {"sites": {"Hf": {"Vzz_1e21_V_per_m2": 0.36, "asymmetry": 0.6, "Vzz_axis": "at right angles to c", "isotope": "177Hf", "quadrupole_coupling_size_MHz": 29.2, "highest_NQR_line_MHz": 6.03}, "Zr": {"Vzz_1e21_V_per_m2": 1.08, "asymmetry": 0.0, "isotope": "91Zr", "quadrupole_coupling_size_MHz": 4.61, "highest_NQR_line_MHz": 1.38}, "Si": {"Vzz_1e21_V_per_m2": 1.92, "asymmetry": 0.66}}}, "structure": {"cell": {"a": 7.053, "c": 3.657}, "sites": [["Hf", "4g", 0.1737, 0.6737, 0], ["Zr", "2b", 0, 0, 0.5], ["Si", "4h", 0.3775, 0.8775, 0.5]], "relaxed_in": "r²SCAN", "starting_structure": "a calculated one from the Open Quantum Materials Database"}, "ground_state": {"method": "r²SCAN", "program": "dft", "energy_above_hull_meV_per_atom": 23, "magnetic_order": "none"}, "notes_on_the_results": {"notes": ["At Hf, a coarser mesh of k-points changes the gradient by 8%.", "At Zr and Si, a coarser mesh of k-points may change the gradient by up to a quarter, or by 0.04 × 10²¹ V/m² where it is small."]}, "run_times": {"this_property": ["r²SCAN single point with electric field gradients, 2 runs (10 atoms): 11 s (1,078 k-points) and 16 s (2,156 k-points) on 16 vCPUs (AMD EPYC)."]}}